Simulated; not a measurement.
{"formula": "ScPO4", "space_group": "I4_1/amd", "property": "the electronic and static permittivities, Born charges and optical vibrations at Γ", "method": {"name": "the dielectric response, starting from the crystal as relaxed in r²SCAN+D4", "program": "our DFT code", "run_in": "r²SCAN+D4", "as_run": ["Our DFT code calculated the response to a field by perturbation theory in r²SCAN, and the vibrations at Γ from displacements in r²SCAN+D4, for the relaxed crystal."], "by_quantity": ["birefringence: r²SCAN, of the electrons alone, at long wavelengths; in size", "electronic permittivity: r²SCAN", "refractive index: r²SCAN, of the electrons alone, at long wavelengths"], "in_general": "Perturbation theory gives the electronic permittivity and, except in most magnets, the Born charges. Where it can't take the ground state's functional, another stands in. Harmonic vibrations give the ions' part. Against measurements, r²SCAN's electronic permittivity was typically 5% off (HSE06's 2%), at worst 31% high or 66% low, and the top frequency 3%. Across 120 crystals, r²SCAN's static permittivity was typically 4% off below 20, and 21% above. Our DFT code gives the electrons' response and force constants. A repeat uses VASP. Our own scripts take slopes where runs give only forces or Berry phases, impose symmetry and sum rules, find the modes, and apply Gonze and Lee's formulas."}, "notes": ["Our DFT code calculated the response to a field by perturbation theory in r²SCAN, and the vibrations at Γ from displacements in r²SCAN+D4, for the relaxed crystal."], "structure": {"origin_choice": 2, "cell": {"a": 6.567, "c": 5.785}, "sites": [["Sc", "4a", 0, 0.75, 0.125], ["P", "4b", 0, 0.25, 0.375], ["O", "16h", 0, 0.0693, 0.2065]], "relaxed_in": "r²SCAN+D4", "starting_structure": "a measured one from the Crystallography Open Database"}, "values": {"electronic_permittivity": "3.55 (in r²SCAN)", "static_permittivity": 10.8, "refractive_index": "1.884 (in r²SCAN)", "birefringence": "0.124 (in r²SCAN)", "lowest_optical_vibration_at_Γ_in_cm⁻¹": 120, "highest_vibration_at_Γ_without_the_longitudinal_shift_in_cm⁻¹": 1088, "highest_vibration_at_Γ_with_the_longitudinal_shift_in_cm⁻¹": 1210}, "notes_on_the_results": {"notes": ["Electronic permittivity ε∞, with the ions held: 3.39 in the plane of a and b and 3.87 along c, with a mean of 3.55. Well below the gap and above the vibrations, the mean gives a refractive index of 1.884, and the birefringence is 0.124, with the higher index for a field along c.", "Born charges in e, as means over directions: Sc +4.00, P +3.90 (principal values +3.50, +3.50 and +4.72), O −1.98 (principal values −2.99, −1.87 and −1.06).", "Static permittivity, with the ions free and the cell held: 9.95 in the plane of a and b and 12.5 along c, with a mean of 10.8. Of the 7.25 that the ions add to the mean, 3.34 comes from the vibration at 279 cm⁻¹ (kinetic energy 64% Sc and 30% O), 2.54 from that at 329 cm⁻¹ (60% Sc and 40% O) and 0.63 from that at 994 cm⁻¹ (60% O and 40% P). The polar vibrations' mean frequency, weighted by what each adds and taken over inverse squares, is 322 cm⁻¹.", "Optical vibrations at Γ, without the longitudinal shift, run from 120 to 1088 cm⁻¹, and number 33. The lowest one's kinetic energy is 100% O, and the highest one's 63% O and 37% P. With the field that a long polar wave brings, the highest frequency in any direction is 1210 cm⁻¹, and that vibration's kinetic energy is 54% O and 46% P."]}, "run_times": {"this_calculation": ["Our DFT code, r²SCAN+D4 finite-difference Γ-point phonons with their ground state (12 atoms, 72 k-points): 27 s on 16 vCPUs (Intel Xeon).", "Our DFT code, r²SCAN DFPT permittivity and Born charges with their ground state (12 atoms, 72 k-points, further k-points of its own for the field's response): 7 s on 4 vCPUs (AMD EPYC).", "Together these used 7.7 vCPU-minutes."]}}